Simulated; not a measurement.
{"series": "Capture at the levels of Cu_Zn–N_O in wurtzite ZnO", "what_changes": "the charge", "about": "These values are gathered from the members' own records, and the series may have further members that aren't given here. A pair of members is compared in the methods that have both. The methods disagree on it if two put it in opposite orders, each by more than any stated margin, and it's otherwise too close to tell if one is within that margin. Signs are counted likewise. A percentage is null where the mean size is within the margin. Agreement between methods doesn't show that they're right.", "quantities": [{"quantity": "the level above the valence band, in eV", "methods_and_checks": ["DFT, in supercells of 120 to 224 sites, with the screened hybrid HSE06, r²SCAN with 1/ε∞ of exact exchange (DD-r²SCAN), the middle-range hybrid HISS and plain r²SCAN. Each has its own band edges and its own curves, along the line between the two charges' minima. A small v is a vacancy. HSE06's levels passed their lab check, missing 55 measured ones, mostly in Si, Ge and GaN, by 0.13 eV on average (10% of the gap), while HISS's and r²SCAN's failed it. HSE06's differences within a host missed by 0.14 eV, nearly their own mean size, its only three in oxides were about 0.4 eV too shallow, and no gate oxide or silicon nitride was checked."], "members": [{"member": "(+3/+2)", "note": "Its own record has further notes. In Cu_Zn–N_O(+3), N has left its site. In Cu_Zn–N_O(+2), N has left its site. It's outside the gap in r²SCAN.", "HSE06": 0.56, "HISS": 1.02, "r²SCAN": -0.23}, {"member": "(+1/0)", "note": "+1 is never the stable charge.", "HSE06": 0.59, "DD-r²SCAN": 1.04, "r²SCAN": 0.18}, {"member": "(0/-1)", "HSE06": 1.52, "HISS": 2.01, "r²SCAN": 1.02}]}, {"quantity": "the mean of the two charges' relaxation energies, in eV", "methods_and_checks": ["DFT, in supercells of 120 to 224 sites, with the screened hybrid HSE06, r²SCAN with 1/ε∞ of exact exchange (DD-r²SCAN), the middle-range hybrid HISS and plain r²SCAN. Each has its own band edges and its own curves, along the line between the two charges' minima. A small v is a vacancy. These missed their lab check: 20 in HSE06, mostly in GaN, were too large by 0.17 eV on average (53% of their mean), as an offset and not a factor, though changes within a host were good to 28%."], "members": [{"member": "(+3/+2)", "note": "Its own record has further notes. In Cu_Zn–N_O(+3), N has left its site. In Cu_Zn–N_O(+2), N has left its site. r²SCAN's rests on an extended curve.", "HSE06": 1.08, "DD-r²SCAN": 1.15, "HISS": 1.18, "r²SCAN": 0.84}, {"member": "(+1/0)", "note": "+1 is never the stable charge.", "HSE06": 0.61, "DD-r²SCAN": 0.76}, {"member": "(0/-1)", "HSE06": 0.66, "DD-r²SCAN": 0.75, "HISS": 0.86, "r²SCAN": 0.46}]}, {"quantity": "the classical barrier to capturing an electron, in eV, where the level is in the gap and the curves give one under 2.5", "methods_and_checks": ["DFT, in supercells of 120 to 224 sites, with the screened hybrid HSE06, r²SCAN with 1/ε∞ of exact exchange (DD-r²SCAN), the middle-range hybrid HISS and plain r²SCAN. Each has its own band edges and its own curves, along the line between the two charges' minima. A small v is a vacancy. These missed their lab check: half of 16 in HSE06 were 0.12 to 2.3 eV where the measured activation energy is under 0.09, so a high one doesn't show that the real capture is slow."], "members": [{"member": "(+3/+2)", "note": "Its own record has further notes. In Cu_Zn–N_O(+3), N has left its site. In Cu_Zn–N_O(+2), N has left its site. HSE06's and DD-r²SCAN's rest on an extended curve."}, {"member": "(+1/0)", "note": "+1 is never the stable charge. DD-r²SCAN's and r²SCAN's rest on an extended curve."}, {"member": "(0/-1)", "HSE06": 0.04, "DD-r²SCAN": 0.09, "HISS": 0.06, "r²SCAN": 0.03}]}, {"quantity": "the classical barrier to capturing a hole, in eV, where the level is in the gap and the curves give one under 2.5", "methods_and_checks": ["DFT, in supercells of 120 to 224 sites, with the screened hybrid HSE06, r²SCAN with 1/ε∞ of exact exchange (DD-r²SCAN), the middle-range hybrid HISS and plain r²SCAN. Each has its own band edges and its own curves, along the line between the two charges' minima. A small v is a vacancy. These missed their lab check: half of 16 in HSE06 were 0.12 to 2.3 eV where the measured activation energy is under 0.09, so a high one doesn't show that the real capture is slow."], "members": [{"member": "(+3/+2)", "note": "Its own record has further notes. In Cu_Zn–N_O(+3), N has left its site. In Cu_Zn–N_O(+2), N has left its site.", "HSE06": 0.07, "DD-r²SCAN": 0.01, "HISS": 0.01}, {"member": "(+1/0)", "note": "+1 is never the stable charge. DD-r²SCAN's rests on an extended curve.", "HSE06": 0.0, "DD-r²SCAN": 0.07, "r²SCAN": 0.02}, {"member": "(0/-1)", "note": "HSE06's, DD-r²SCAN's, HISS's and r²SCAN's rest on an extended curve."}]}]}